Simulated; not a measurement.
{"property": "hyperfine couplings of a paramagnetic defect, as ESR and ENDOR would see them", "host": "rutile GeO₂", "formula": "GeO2", "defect": "Mo on a site of Ge", "symbol": "Mo_Ge", "charge": 0, "spin_S": "1", "method": "Every coupling is calculated by DFT, and not measured, in the plane-wave PAW program VASP 6.6.1 (a patched build), with the tensors as in Szász, Hornos, Marsman and Gali (Phys. Rev. B 88, 075202). Each is under its method's name: the screened hybrid HSE06; DD-PBE0, an unscreened hybrid with a share of 1/ε∞ = 0.249 of exact exchange (with ε∞ from r²SCAN in our DFT code); the meta-GGA r²SCAN; or the GGA PBEsol. With less exact exchange a trapped carrier tends to spread further. The cell has 144 sites, on r²SCAN's lattice from our DFT code, with one mean-value k-point, a cutoff of 400 eV and the PAW files Ge_d_GW, Mo_sv_GW and O. The starting structure and the spin came from an earlier search over sites, shapes and spins, in r²SCAN and HSE06 in our DFT code. HSE06 relaxed it at that spin, aiming at forces under 0.05 eV/Å. Each method was then made self-consistent at that one structure and spin, from HSE06's orbitals. To show the one k-point's error, which is probably smaller in the hybrids, PBEsol was also run on a 2×2×2 Monkhorst–Pack mesh. The contact term includes VASP's perturbative term for the core's polarisation at Mo and O, which VASP finds with a GGA's potential in every method. It leaves out the frozen core's polarisation at Ge. No zero-field splitting is given, since this method can't give one for spins on heavier atoms or on separate anions. The calculation is scalar-relativistic, with no spin–orbit coupling, and so has no g shift and no orbital term. It has no vibrations either. Nuclear spins, moments and abundances are from EasySpin's table, after Stone (IAEA INDC(NDS)-0658 and 0650).", "lab_check": "For transition-metal guests' own nuclei, the method missed its check against 28 measured couplings: HSE06's median error in a coupling's size was 39%, with 8 within 30%. DD-PBE0's was 39%, r²SCAN's 51% and PBEsol's 48%. Even the 16 d³ and d⁵ ions of V to Fe, which have little orbital moment, were all too small in size in HSE06, by 30 to 57%. The 5 d⁷ and d⁸ ions of Co, Ni and Cu, whose orbital term is left out, were all too large, by 15 to 216%. For nuclei other than transition-metal guests' own, the method passed its check against 73 measured couplings of 45 centres: HSE06's median error in a coupling's size was 7%, with 65 within 30%. DD-PBE0's was 7%, r²SCAN's 10% and PBEsol's 19%. HSE06's median error in 16 measured quadrupole couplings' sizes was 8%, and 58 of 71 centres had the point group of their source's model. Signs weren't checked, and many of the measured values were read from abstracts or from others' tables. Another 8 measured centres have no finished calculation.", "known_error": "In tests in HSE06 on a few centres, the largest coupling of the atom with the most spin changed by up to 7% in a cell twice as large (5 centres, in SiC, AlN, Si₃N₄ and HfO₂), by up to 3% with a higher cutoff and finer grids (9 centres), and by under 1% when relaxed further (10). In the first two of those tests, weaker couplings changed by up to 11% and 6%. All of those were at the Γ point. For five more centres in smaller cells of InGaZnO₄, In₂O₃ and ZnO, three of them at a mean-value point, the higher cutoff and finer grids changed none by over 4%. In narrower gaps the spin reaches further, and the errors are larger: for Se⁺ in Si, in PBEsol, 512 sites on a mesh changed the nearest Si's coupling by about 20%, and a weaker one by over a factor of two. Each PAW file was tested on a few small radicals or free ions, against all-electron X2C in PySCF in the same functional, with the coupling's operator by our own code. Each isotope below has VASP's error in a for the worst test with s-like spin, and for the worst with pure p or d spin, whose a comes from polarisation alone, where there was such a test. Those errors are percentages of the all-electron HSE06 value, and a positive one lies on the side away from zero. With p or d spin, much of r²SCAN's and PBEsol's difference from HSE06 in a is this error in the core's treatment, so b and the atoms' spins compare the functionals more fairly. The field gradients weren't tested in that way. Quadrupole couplings of B, Zn, Ga, Ge and In may be somewhat off. Searching 47 defects again, with three times the random moves, found a state that was over 0.1 eV lower at 5 of their 154 stable charges (3%), all in oxides.", "definitions": "Couplings are for H = S·A·I, with the state's whole spin S, and include the sign of the isotope's magnetic moment. The isotropic part a is the contact term. The axial part b is half of the dipolar principal value of largest size, so an axial tensor has a + 2b along its axis and a − b across it. At g = 2, 28.0 MHz splits a line by 1 mT. Vzz is the electric field gradient's principal value of largest size, and η is |Vxx − Vyy|/|Vzz|. In the methods other than HSE06, b and Vzz are from the principal values whose axes lie nearest to HSE06's. An atom's spin is the net spin, in electrons, of all the space that is nearer to it than to any other atom, so a vacancy's is shared among its neighbours. The parts by angular momentum are those within its PAW sphere, which misses much of a diffuse orbital and can take in some of a neighbour's. Places are in Å from the defect's middle. They and the axes are in the Cartesian frame of the primitive cell below. A small v is a vacancy.", "notes": ["Spin lies in the d shell of Mo. Except in high-spin d⁵ and octahedral d³, the missing orbital term can change its couplings by up to a factor of three, or even their sign."], "structure_in_HSE06": {"in_words": "One Mo lies on a 6-fold site of Ge, with 6 O at 1.97 to 1.99 Å.", "atoms_as_element_x_y_z_spin": ["Mo 0.00 0.00 0.00 1.57", "O -1.39 -1.39 0.00 0.02", "O 1.39 1.39 0.00 0.02", "O 0.89 -0.89 -1.54 0.07", "O -0.89 0.89 1.54 0.07", "O 0.89 -0.89 1.55 0.07", "O -0.89 0.89 -1.55 0.07"]}, "spin_on_all_atoms_by_element": {"HSE06": {"Ge": 0.07, "Mo": 1.57, "O": 0.36}, "DD-PBE0": {"Ge": 0.07, "Mo": 1.57, "O": 0.36}, "r²SCAN": {"Ge": 0.08, "Mo": 1.54, "O": 0.38}, "PBEsol": {"Ge": 0.1, "Mo": 1.46, "O": 0.44}, "PBEsol on the mesh": {"Ge": 0.1, "Mo": 1.46, "O": 0.44}}, "isotopes": {"⁹⁵Mo": {"I": "5/2", "γ/2π_MHz/T": -2.788, "Q_barn": -0.022, "natural_abundance_percent": 15.92, "tests_on_radicals": {"with pure d spin": {"all_electron_a_in_HSE06_MHz": 182, "VASP's_error_percent": {"HSE06": -7, "r²SCAN": -14, "PBEsol": -7}}}}, "⁷³Ge": {"I": "9/2", "γ/2π_MHz/T": -1.49, "Q_barn": -0.19, "natural_abundance_percent": 7.73, "tests_on_radicals": {"with s-like spin": {"all_electron_a_in_HSE06_MHz": -209, "VASP's_error_percent": {"HSE06": -3, "r²SCAN": -4, "PBEsol": 0}}, "with pure p spin": {"all_electron_a_in_HSE06_MHz": -60.2, "VASP's_error_percent": {"HSE06": -12, "r²SCAN": -18, "PBEsol": 1}}, "VASP's_error_in_b_in_HSE06_percent": -1}}, "¹⁷O": {"I": "5/2", "γ/2π_MHz/T": -5.774, "Q_barn": -0.0256, "natural_abundance_percent": 0.038, "tests_on_radicals": {"with s-like spin": {"all_electron_a_in_HSE06_MHz": -275, "VASP's_error_percent": {"HSE06": 3, "r²SCAN": 15, "PBEsol": 6}}, "with pure p spin": {"all_electron_a_in_HSE06_MHz": -58.8, "VASP's_error_percent": {"HSE06": 5, "r²SCAN": 69, "PBEsol": 19}}, "VASP's_error_in_b_in_HSE06_percent": 2}}}, "about_the_shells": "No symmetry was imposed on the runs. The approximate point group has those of the crystal's operations that keep the nearby atoms within 0.07 Å (0.2 Å in a flexible network, if its bonds match), and the main spins and their couplings within 15%, in HSE06 or on a mesh if one was run. Spins and tensors are averaged over it, since the supercell and its k-point often have less symmetry than the defect. Where they split like nuclei by more than that, the group found is too low. A shell is the nuclei of one element that lie about as far from the defect's middle and whose principal values match within about 5% of the largest, by symmetry or by chance. Its values are their mean, and its place, neighbours and axis are those of one of them. Only the defect's own atoms, those with the most spin and the most strongly coupled are given, and none that lies nearly as close to the defect's image in the next cell. The values are for one frozen structure, whose spin can be gathered on fewer atoms than ESR finds. A real centre that hops or tunnels between like distortions shows their average, and one on another of the host's sites may differ.", "approximate_point_group": "D2h", "shells": [{"nucleus": "⁹⁵Mo", "count": 1, "role": "the defect's own and the one with the most spin in HSE06", "place_Å": "0.00 0.00 0.00", "neighbours": "6 O at 1.97 to 1.99 Å", "spin_on_each_atom": {"HSE06": 1.569, "DD-PBE0": 1.567, "r²SCAN": 1.541, "PBEsol": 1.463, "PBEsol on the mesh": 1.461}, "spin_in_its_sphere_in_HSE06": {"s": 0.008, "p": -0.001, "d": 1.469, "f": 0.002}, "isotropic_a_MHz": {"HSE06": 75.5, "DD-PBE0": 78.8, "r²SCAN": 69.0}, "core's_part_of_a_in_HSE06_MHz": 17.7, "axial_b_MHz": {"HSE06": -14.1, "DD-PBE0": -14.1, "r²SCAN": -12.8, "PBEsol": -13.3, "PBEsol on the mesh": -13.2}, "principal_values_in_HSE06_MHz": [90.9, 88.5, 47.2], "axis_of_b_in_HSE06": "0.00 0.00 1.00", "quadrupole_coupling_eQVzz/h_MHz": {"HSE06": 10.5, "DD-PBE0": 10.4, "r²SCAN": 9.68, "PBEsol": 9.5, "PBEsol on the mesh": 9.5}, "η_in_HSE06": 0.57}, {"nucleus": "⁷³Ge", "count": 2, "place_Å": "0.00 0.00 2.92", "from_the_nearest_atom_with_the_most_spin_Å": 2.92, "neighbours": "6 O at 1.86 to 1.92 Å", "spin_on_each_atom": {"HSE06": 0.013, "DD-PBE0": 0.013, "r²SCAN": 0.015, "PBEsol": 0.017, "PBEsol on the mesh": 0.017}, "spin_in_its_sphere_in_HSE06": {"s": 0.011, "p": 0.004, "d": 0.001}, "isotropic_a_MHz": {"HSE06": -20.4, "DD-PBE0": -20.4, "r²SCAN": -24.3, "PBEsol": -28.3, "PBEsol on the mesh": -27.9}, "axial_b_MHz": {"HSE06": -0.28, "DD-PBE0": -0.28, "r²SCAN": -0.26, "PBEsol": -0.27, "PBEsol on the mesh": -0.28}, "principal_values_in_HSE06_MHz": [-20.9, -20.1, -20.1], "axis_of_b_in_HSE06": "0.00 0.00 1.00", "quadrupole_coupling_eQVzz/h_MHz": {"HSE06": -22.2, "DD-PBE0": -22.3, "r²SCAN": -20.7, "PBEsol": -19.8, "PBEsol on the mesh": -19.5}, "η_in_HSE06": 0.56}, {"nucleus": "¹⁷O", "count": 2, "place_Å": "-1.39 -1.39 0.00", "from_the_nearest_atom_with_the_most_spin_Å": 1.97, "neighbours": "2 Ge at 1.87 Å and 1 Mo at 1.97 Å", "spin_on_each_atom": {"HSE06": 0.019, "DD-PBE0": 0.02, "r²SCAN": 0.019, "PBEsol": 0.022, "PBEsol on the mesh": 0.022}, "spin_in_its_sphere_in_HSE06": {"s": -0.001, "p": -0.015}, "isotropic_a_MHz": {"HSE06": 4.84, "DD-PBE0": 4.74, "r²SCAN": 2.83, "PBEsol": 4.37, "PBEsol on the mesh": 4.36}, "core's_part_of_a_in_HSE06_MHz": -1.18, "axial_b_MHz": {"HSE06": 1.57, "DD-PBE0": 1.56, "r²SCAN": 1.61, "PBEsol": 1.43, "PBEsol on the mesh": 1.41}, "principal_values_in_HSE06_MHz": [7.99, 4.03, 2.5], "axis_of_b_in_HSE06": "0.71 -0.71 0.00", "quadrupole_coupling_eQVzz/h_MHz": {"HSE06": 5.02, "DD-PBE0": 5.01, "r²SCAN": 4.75, "PBEsol": 4.68, "PBEsol on the mesh": 4.72}, "η_in_HSE06": 0.44}, {"nucleus": "⁷³Ge", "count": 4, "place_Å": "-2.23 -2.23 1.45", "from_the_nearest_atom_with_the_most_spin_Å": 3.47, "neighbours": "6 O at 1.86 to 1.91 Å", "spin_on_each_atom": {"HSE06": 0.005, "DD-PBE0": 0.005, "r²SCAN": 0.007, "PBEsol": 0.008, "PBEsol on the mesh": 0.008}, "spin_in_its_sphere_in_HSE06": {"s": 0.004, "p": 0.003, "d": 0.001}, "isotropic_a_MHz": {"HSE06": -6.25, "DD-PBE0": -6.21, "r²SCAN": -8.62, "PBEsol": -11.2, "PBEsol on the mesh": -11.4}, "axial_b_MHz": {"HSE06": -0.25, "DD-PBE0": -0.25, "r²SCAN": -0.26, "PBEsol": -0.26, "PBEsol on the mesh": -0.26}, "principal_values_in_HSE06_MHz": [-6.75, -6.01, -5.98], "axis_of_b_in_HSE06": "-0.55 -0.55 0.62", "quadrupole_coupling_eQVzz/h_MHz": {"HSE06": 18.8, "DD-PBE0": 18.8, "r²SCAN": 17.6, "PBEsol": 17.2, "PBEsol on the mesh": 17.3}, "η_in_HSE06": 0.57}, {"nucleus": "¹⁷O", "count": 4, "place_Å": "0.89 -0.89 1.55", "from_the_nearest_atom_with_the_most_spin_Å": 1.99, "neighbours": "2 Ge at 1.86 to 1.88 Å and 1 Mo at 1.99 Å", "spin_on_each_atom": {"HSE06": 0.066, "DD-PBE0": 0.066, "r²SCAN": 0.067, "PBEsol": 0.074, "PBEsol on the mesh": 0.074}, "spin_in_its_sphere_in_HSE06": {"p": 0.018}, "isotropic_a_MHz": {"HSE06": 1.69, "DD-PBE0": 1.62, "r²SCAN": -1.74, "PBEsol": 2.17, "PBEsol on the mesh": 2.2}, "core's_part_of_a_in_HSE06_MHz": 1.82, "axial_b_MHz": {"HSE06": -2.3, "DD-PBE0": -2.31, "r²SCAN": -2.2, "PBEsol": -2.52, "PBEsol on the mesh": -2.51}, "principal_values_in_HSE06_MHz": [5.42, -2.92, 2.56], "axis_of_b_in_HSE06": "0.71 0.71 0.00", "quadrupole_coupling_eQVzz/h_MHz": {"HSE06": 5.83, "DD-PBE0": 5.81, "r²SCAN": 5.55, "PBEsol": 5.41, "PBEsol on the mesh": 5.38}, "η_in_HSE06": 0.85}, {"nucleus": "⁷³Ge", "count": 4, "place_Å": "2.22 -2.22 1.45", "from_the_nearest_atom_with_the_most_spin_Å": 3.45, "neighbours": "6 O at 1.88 to 1.90 Å", "spin_on_each_atom": {"HSE06": 0.004, "DD-PBE0": 0.004, "r²SCAN": 0.005, "PBEsol": 0.006, "PBEsol on the mesh": 0.006}, "spin_in_its_sphere_in_HSE06": {"s": 0.003, "p": 0.002, "d": 0.001}, "isotropic_a_MHz": {"HSE06": -4.92, "DD-PBE0": -4.91, "r²SCAN": -6.08, "PBEsol": -7.34, "PBEsol on the mesh": -7.56}, "axial_b_MHz": {"HSE06": -0.18, "DD-PBE0": -0.19, "r²SCAN": -0.19, "PBEsol": -0.19, "PBEsol on the mesh": -0.19}, "principal_values_in_HSE06_MHz": [-5.3, -4.74, -4.74], "axis_of_b_in_HSE06": "-0.70 0.70 -0.17", "quadrupole_coupling_eQVzz/h_MHz": {"HSE06": 14.0, "DD-PBE0": 14.0, "r²SCAN": 13.0, "PBEsol": 12.7, "PBEsol on the mesh": 12.9}, "η_in_HSE06": 0.09}, {"nucleus": "¹⁷O", "count": 4, "place_Å": "1.36 1.36 2.88", "from_the_nearest_atom_with_the_most_spin_Å": 3.46, "neighbours": "3 Ge at 1.87 to 1.92 Å", "spin_on_each_atom": {"HSE06": 0.004, "DD-PBE0": 0.004, "r²SCAN": 0.004, "PBEsol": 0.006, "PBEsol on the mesh": 0.006}, "spin_in_its_sphere_in_HSE06": {"s": 0.001, "p": 0.003}, "isotropic_a_MHz": {"HSE06": -3.2, "DD-PBE0": -3.19, "r²SCAN": -3.91, "PBEsol": -5.0, "PBEsol on the mesh": -4.97}, "core's_part_of_a_in_HSE06_MHz": 0.19, "axial_b_MHz": {"HSE06": -0.31, "DD-PBE0": -0.31, "r²SCAN": -0.32, "PBEsol": -0.35, "PBEsol on the mesh": -0.35}, "principal_values_in_HSE06_MHz": [-3.82, -3.17, -2.6], "quadrupole_coupling_eQVzz/h_MHz": {"HSE06": 8.03, "DD-PBE0": 8.02, "r²SCAN": 7.85, "PBEsol": 7.79, "PBEsol on the mesh": 7.81}, "η_in_HSE06": 0.05}, {"nucleus": "¹⁷O", "count": 8, "place_Å": "-3.56 -0.85 1.44", "from_the_nearest_atom_with_the_most_spin_Å": 3.93, "neighbours": "3 Ge at 1.88 to 1.91 Å", "spin_on_each_atom": {"HSE06": 0.001, "DD-PBE0": 0.001, "r²SCAN": 0.001, "PBEsol": 0.002, "PBEsol on the mesh": 0.002}, "spin_in_its_sphere_in_HSE06": {"p": 0.001}, "isotropic_a_MHz": {"HSE06": -0.92, "DD-PBE0": -0.91, "r²SCAN": -1.18, "PBEsol": -1.49, "PBEsol on the mesh": -1.55}, "core's_part_of_a_in_HSE06_MHz": 0.06, "axial_b_MHz": {"HSE06": -0.22, "DD-PBE0": -0.22, "r²SCAN": -0.22, "PBEsol": -0.24, "PBEsol on the mesh": -0.23}, "principal_values_in_HSE06_MHz": [-1.35, -0.73, -0.66], "axis_of_b_in_HSE06": "0.98 -0.02 -0.21", "quadrupole_coupling_eQVzz/h_MHz": {"HSE06": 8.0, "DD-PBE0": 7.98, "r²SCAN": 7.81, "PBEsol": 7.77, "PBEsol on the mesh": 7.76}, "η_in_HSE06": 0.09}], "agreement_between_methods": {"about": "Each is against HSE06. The overlap is 1 − Σ|s − s′|/Σ(|s| + |s′|) over all atoms, and is 1 where their spins are the same. The counts and the mean are over the shells above that have a principal value of 5 MHz or more in HSE06, and the mean is of the changes' sizes, in the principal value whose axis lies nearest to that of HSE06's largest. DD-PBE0 has nearly HSE06's share of exact exchange in this host, so their agreement is little test.", "DD-PBE0": {"overlap_of_the_atoms'_spins": 1.0, "shells_with_the_same_sign_of_a": "6 of 6", "same_strongest_shell": true, "mean_change_in_the_largest_principal_value_percent": 1}, "r²SCAN": {"overlap_of_the_atoms'_spins": 0.99, "shells_with_the_same_sign_of_a": "5 of 6", "same_strongest_shell": true, "mean_change_in_the_largest_principal_value_percent": 30}, "PBEsol": {"overlap_of_the_atoms'_spins": 0.95, "shells_with_the_same_sign_of_a": "6 of 6", "same_strongest_shell": true, "mean_change_in_the_largest_principal_value_percent": 35}}, "host_crystal": {"space_group": "P4_2/mnm", "primitive_cell_Å": ["0.0000 0.0000 2.8701", "4.4116 0.0000 0.0000", "0.0000 4.4116 0.0000"], "supercell_matrix": [[3, 0, 2], [-3, 2, 0], [-3, 0, 2]], "nearest_image_Å": 12.3}, "run_times": ["a rough start in PBEsol or PBEsol+U, an HSE06 relaxation, and the couplings in HSE06 and then in the three other methods, and in PBEsol on a mesh, in VASP (144 atoms): 22,037 s on 16 vCPUs (AMD EPYC)."]}